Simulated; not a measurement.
{"formula": "KCu6Cl12", "space_group": "R-3", "property": "band gap", "method": {"name": "HSE06, without phonons or spin–orbit coupling", "program": "dft", "known_error": "In our tests HSE06 and r²SCAN disagreed on which magnets are half-metals, as on Co₂MnSi and Co₂FeSi, and we have no test of one spin's gap against measurement."}, "notes": ["HSE06 exaggerates a metal's splitting of the spins, and can make a half-metal of one that really has no such gap, or no moments.", "The calculation keeps the crystal's symmetry, so it could miss a gap that needs orbitals or charges to order, or atoms to pair.", "The remaining notes are on the crystal's structure and ground state.", "r²SCAN binds monovalent Cu in halides too weakly against divalent Cu and the metal, by 0.3 to 0.5 eV for each Cu atom in our tests against measurement. So it makes the real CuCl, CuBr and CuI unstable, and halides with less Cu too stable.", "Without a U, r²SCAN+rVV10 can turn an insulating oxide or halide with moments into a metal.", "r²SCAN+rVV10 can give a metal moments that are too large, or that the real one lacks, and can choose the wrong order."], "caution": "The crystal's structure or ground state is in some doubt; see the notes after the results.", "structure": {"cell": {"a": 14.839, "c": 6.653}, "sites": [["K", "3a", 0, 0, 0], ["Cu", "18f", 0.0029, 0.4983, 0.2461], ["Cl", "18f", 0.052, 0.818, 0.3435], ["Cl", "18f", 0.0531, 0.8171, 0.8455]], "relaxed_in": "r²SCAN+rVV10", "starting_structure": "a calculated one from the Alexandria database"}, "values": {"band_gap_eV": 0.0, "gap_of_one_spin_eV": 5.51, "sizes_of_the_largest_moments_within_atomic_spheres_μB": {"Cu": 0.56, "Cl": 0.12}}, "ground_state": {"method": "r²SCAN+rVV10", "program": "dft", "energy_above_hull_meV_per_atom": 18, "band_gap_eV": 0.0, "magnetic_order": "ferromagnetic", "kind_of_order_is_decided_in_this_method": false}, "notes_on_the_results": {"notes": ["It is a half-metal in HSE06: the majority spin has a gap of 5.51 eV, with the Fermi level about 2.1 eV above the gap's lower edge.", "In r²SCAN+rVV10 it is a half-metal too.", "The remaining notes are on the crystal's structure and ground state.", "The magnetic order is undecided, since the lowest states are too close to rank with confidence.", "The ground state's Fermi level lies about 0.1 eV above a gap of about 0.6 eV, with 1 electron between them for every 19 atoms."]}, "run_times": {"this_property": ["HSE06 single point with band energies, 2 runs (19 atoms, 54 k-points, bands at 7 k-points, spin-polarised): 2.0 to 2.5 min each on 32 vCPUs (Intel Xeon).", "PBEsol+U single point, 2 runs (19 atoms, 5 k-points, spin-polarised): 9 to 11 s each on 4 vCPUs (Intel Xeon).", "PBEsol+U search for the lowest filling of the orbitals (19 atoms, 5 k-points, spin-polarised, light settings): 68 s on 4 vCPUs (Intel Xeon).", "Together these used 2.5 vCPU-hours."]}}